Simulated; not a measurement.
{"what": "The passage of one Ir atom through graphene with a divacancy rebuilt as three pentagons and three heptagons.", "series": ["Metals through graphene with a divacancy rebuilt as three pentagons and three heptagons (the metal changes)", "Ir through openings in graphene (the opening changes)"], "method": "Plane-wave PAW DFT in our DFT code, with a smooth cutoff about 570 eV, Gaussian smearing of 0.05 eV, a dipole correction and a search for lower electronic states at each minimum and top. Structures, and every value that names no other method, are from r²SCAN+rVV10 on a shifted 2×2 k-mesh, at its own lattice constant. The values of HSE06+rVV10, rev-vdW-DF2, RPBE are single points at those structures, and not their own minima or saddles. HSE06's rVV10 has our DFT code's own fitted damping. RPBE has no dispersion. Each value under energies includes the change that r²SCAN+rVV10 gave on a shifted 4×4 k-mesh. The periodic cell is neutral, with one guest, and the sheet free-standing, with no substrate, metal film or field. Energies are static, with no zero-point or thermal terms, and with collinear spin and no spin–orbit coupling.", "search": "The learned potential PET-MAD-S 1.6 proposed the structures: it dropped the atom on up to ten spots of each face (or of one, where they're alike) and put it at 16 random places in the sheet, all within 2.3 Å of the defect's middle, and relaxed 3 ways through, of which 1 had its minima relaxed in DFT. The minima and tops given here were then relaxed in r²SCAN+rVV10, with every atom free and the cell fixed, the tops by a climbing elastic band. The atom was also dropped into the widest channel in r²SCAN+rVV10 itself. The path is the lowest over all those hops, which may be joined through copies by symmetry. Hops that looked far lower than the highest weren't climbed. No path was tried on which the atom stays behind in place of one of the sheet's, so a lower route may exist. The landings and the path were chosen on the coarser k-mesh. In choosing the deepest minimum, one more within 0.15 eV of the lowest was also compared on the finer one.", "lab_check": "The barriers are unchecked, as we found no measured one for a metal's passage through a known opening. Against related measurements, mostly on supported sheets or bulk crystals, r²SCAN+rVV10 missed two of our marks. Taking a top under the free atom's energy plus 0.3 eV as passable, it gave 4 of 5 reported outcomes (3 of them inferred with DFT's help), but not the only one that was blocked, Au at bilayer silica. For K on graphene it gave a binding 46% (0.46 eV) stronger, and a height just over 7% lower, than those on graphite, against marks of 25% and 7%. It met our marks on 6 bond lengths in graphene's holes (1.2% off on average; 4 are EXAFS fits of N-doped carbon powders) and on adatoms' sites and magnetism (5 of 6 right, but not Co's site).", "known_errors": "The search can miss a lower path or minimum. A second one, with other random starts and twice the effort, moved 5 of 58 random cases' barriers by over 0.1 eV: one down by 0.4 eV (53%), and four up by 8 to 14%. Another learned potential led DFT to a barrier over 0.1 eV lower in 2 of 27 (by 4 to 5%), and to such a deeper minimum in 1 of 28 (by 7% of its binding). Cells about twice as large moved 10 barriers by 0.05 eV on average (1.5% of their mean, but 45% of the smallest), and their binding energies by up to 7%, though the cases that depend most on the k-mesh weren't among them. In 4 cases VASP, on the same structures, differed by up to 0.02 eV in the barrier (at most 8%) and up to 0.13 eV in the binding energy (29% of that one).", "definitions": "A minimum counts if the guest has pulled none of the sheet's atoms from its place and lies within 3.1 Å of the defect's axis, or else only where no other was found. A landing is the lowest such one that an atom dropped from that side relaxed into, which can lie within the sheet, or at which the proposed paths stopped at over 0.5 Å from the middle on that side, if the way from there has the same top. A barrier is the path's top over that landing, so it leaves out the energy to get away again afterwards. The binding energy is the free atom's and the empty sheet's, less that of the deepest minimum that counts, which needn't lie on the path. A height is over the sheet's middle plane, as that lies about the atom. The solid metal is fcc Ir.", "empty_sheet": {"cell": "C70", "unstrained_lattice_constant_A": 2.455, "faces_are_alike": true, "widest_straight_channel_radius_to_the_nuclei_A": 1.59, "buckling_A": 0.01, "cell_moment_muB": {"r²SCAN+rVV10": 0.0, "HSE06+rVV10": 0.0, "rev-vdW-DF2": 0.0, "RPBE": 0.0}, "about_the_moments": "On the finer k-mesh r²SCAN+rVV10 gives the cell 0.71 μB, so these moments, and the splitting of any levels, come partly from the coarser one.", "work_function_of_the_upper_face_eV": 4.74, "about": "This is the lowest form that was found from starts near the plain cut. One whose atoms have hopped to other sites could be lower."}, "free_atom_moment_muB": {"r²SCAN+rVV10": 3.0, "HSE06+rVV10": 3.0, "rev-vdW-DF2": 3.0, "RPBE": 3.0}, "energies": {"barrier_from_above_eV": {"r²SCAN+rVV10": 1.8, "HSE06+rVV10": 2.1, "rev-vdW-DF2": 1.83, "RPBE": 2.07}, "binding_energy_eV": {"r²SCAN+rVV10": 2.96, "HSE06+rVV10": 3.04, "rev-vdW-DF2": 3.19, "RPBE": 2.28}, "top_over_the_free_atom_eV": {"r²SCAN+rVV10": -1.16, "HSE06+rVV10": -0.94, "rev-vdW-DF2": -1.36, "RPBE": -0.21}, "deepest_minimum_over_the_solid_metal_eV": {"r²SCAN+rVV10": 4.62}, "top_over_the_solid_metal_eV": {"r²SCAN+rVV10": 6.42}, "deepest_minimum_over_an_adatom_on_the_perfect_sheet_eV": {"r²SCAN+rVV10": -1.77, "HSE06+rVV10": -1.87, "rev-vdW-DF2": -1.68, "RPBE": -1.63}, "top_over_an_adatom_on_the_perfect_sheet_eV": {"r²SCAN+rVV10": 0.03, "HSE06+rVV10": 0.24, "rev-vdW-DF2": 0.15, "RPBE": 0.44}}, "agreement": {"barrier_from_above": "The 4 functionals span 0.30 eV (17% of r²SCAN+rVV10's value), and agree on the sign.", "binding_energy": "The 4 functionals span 0.91 eV (31% of r²SCAN+rVV10's value), and agree on the sign.", "top_over_the_free_atom": "The 4 functionals span 1.15 eV (99% of r²SCAN+rVV10's value), and agree on the sign."}, "rates": {"about": "log₁₀ of the passages a second of an atom at the upper landing, by Arrhenius's law with an assumed, and not calculated, attempt frequency of 10¹³ per second. It leaves out getting away on the far side, and the atom's leaving by easier ways.", "at_100_C": {"r²SCAN+rVV10": -11.3, "HSE06+rVV10": -15.4, "rev-vdW-DF2": -11.7, "RPBE": -15.0, "spread_in_decades": 4.1}, "at_400_C": {"r²SCAN+rVV10": -0.5, "HSE06+rVV10": -2.7, "rev-vdW-DF2": -0.7, "RPBE": -2.5, "spread_in_decades": 2.2}}, "landing_from_above": {"height_A": 1.76, "nearest_neighbours_A": {"C": [1.98, 2.11, 2.11]}, "guest_hirshfeld_moment_muB": 0.49, "guest_bader_charge_e": 0.24, "largest_move_of_a_sheet_atom_A": 0.18, "cell_moment_muB": {"r²SCAN+rVV10": 1.0, "HSE06+rVV10": 1.0, "rev-vdW-DF2": 1.0, "RPBE": 1.0}, "work_function_of_the_upper_face_eV": 4.13}, "top_of_the_path": {"height_A": 0.1, "nearest_neighbours_A": {"C": [1.87, 1.87, 1.98, 1.98, 2.25, 2.25]}, "guest_hirshfeld_moment_muB": 0.07, "guest_bader_charge_e": 0.72, "sheet_bonds_opened": ["C–C from 1.52 to 2.61 Å", "C–C from 1.52 to 2.61 Å"], "largest_move_of_a_sheet_atom_A": 1.05, "cell_moment_muB": {"r²SCAN+rVV10": 0.96, "HSE06+rVV10": 1.0, "rev-vdW-DF2": 0.0, "RPBE": 0.0}, "about_the_moments": "On the finer k-mesh r²SCAN+rVV10 gives the cell 0.7 μB, so these moments, and the splitting of any levels, come partly from the coarser one.", "work_function_of_the_upper_face_eV": 4.59, "energy_of_bending_the_sheet_alone_eV": 8.71}, "path": {"about": "From above to below, in r²SCAN+rVV10, without the finer mesh. Energies count from the landing from above, and the images' include the smearing's entropy.", "steps": [{"minimum_eV": 0.0, "height_A": 1.76, "nearest_neighbours_A": {"C": [1.98, 2.11, 2.11]}}, {"hop": "climbed", "top_eV": 1.51, "images_height_A": [1.76, 1.73, 1.6, 1.25, 1.05], "images_eV": [0.01, 0.78, 0.79, 1.51, 0.9], "images_cell_moment_muB": [1.0, 1.0, 1.0, 1.0, 1.0]}, {"minimum_eV": 0.9, "height_A": 1.05, "nearest_neighbours_A": {"C": [1.98, 1.98, 1.99, 1.99]}}, {"hop": "climbed", "top_eV": 1.8, "images_height_A": [1.05, 1.0, 0.1, -0.59, -0.95, -1.04, -1.05], "images_eV": [0.9, 0.97, 1.8, 1.59, 1.41, 1.07, 0.89], "images_cell_moment_muB": [1.0, 1.0, 1.0, 1.0, 1.0, 1.0, 1.0]}, {"minimum_eV": 0.89, "height_A": -1.05, "nearest_neighbours_A": {"C": [1.98, 1.98, 1.99, 1.99]}}, {"hop": "climbed", "top_eV": 1.51, "images_height_A": [-1.05, -1.06, -1.25, -1.61, -1.75, -1.76], "images_eV": [0.89, 1.04, 1.51, 0.78, 0.75, 0.01], "images_cell_moment_muB": [1.0, 1.0, 1.0, 1.0, 1.0, 1.0]}, {"minimum_eV": 0.0, "height_A": -1.76, "nearest_neighbours_A": {"C": [1.98, 2.11, 2.11]}}], "crosses_this_far_from_the_axis_A": 1.8}, "structures": {"about": "Cartesian positions in Å, from r²SCAN+rVV10, of the guest and of 24 of the sheet's atoms about its way.", "cell": [[14.728, 0.0, 0.0], [-7.364, 12.755, 0.0], [0.0, 0.0, 14.0]], "empty": ["C -1.27 3.60 0.00", "C -0.17 2.70 0.00", "C 2.36 -2.65 0.00", "C 2.42 -1.20 0.00", "C 2.42 1.20 0.00", "C 1.12 3.37 0.00", "C 2.36 2.65 0.00", "C -3.70 -3.59 0.00", "C -4.77 -1.42 0.00", "C -4.78 1.42 0.00", "C -3.47 0.72 0.00", "C -2.48 -2.90 0.00", "C -1.27 -3.59 0.00", "C -3.48 -0.72 0.00", "C -2.25 -1.50 0.00", "C -2.25 1.50 0.00", "C -3.70 3.60 0.00", "C -2.48 2.90 0.00", "C -0.17 -2.70 0.00", "C 1.12 -3.37 0.00", "C 0.00 0.00 0.00", "C 1.49 0.00 0.00", "C -0.74 1.29 0.00", "C -0.74 -1.29 0.00"], "landing_from_above": ["Ir -0.39 0.00 1.75", "C -1.27 3.60 0.06", "C -0.16 2.73 0.08", "C 2.37 -2.65 -0.02", "C 2.45 -1.21 -0.07", "C 2.45 1.21 -0.07", "C 1.12 3.38 0.04", "C 2.37 2.65 -0.02", "C -3.70 -3.60 0.02", "C -4.79 -1.42 -0.03", "C -4.79 1.42 -0.03", "C -3.49 0.72 -0.03", "C -2.49 -2.90 0.03", "C -1.27 -3.60 0.07", "C -3.49 -0.72 -0.03", "C -2.29 -1.51 0.00", "C -2.29 1.51 0.00", "C -3.70 3.60 0.02", "C -2.49 2.90 0.03", "C -0.16 -2.73 0.08", "C 1.12 -3.38 0.04", "C 0.04 0.00 -0.18", "C 1.52 0.00 -0.09", "C -0.75 1.27 0.11", "C -0.75 -1.27 0.11"], "top_of_the_path": ["Ir -1.78 0.00 0.53", "C -1.28 3.47 0.27", "C -0.09 2.63 0.08", "C 2.43 -2.65 -0.36", "C 2.62 -1.23 -0.58", "C 2.62 1.22 -0.58", "C 1.17 3.34 -0.13", "C 2.43 2.65 -0.36", "C -3.78 -3.63 0.43", "C -5.00 -1.46 0.47", "C -5.00 1.46 0.47", "C -3.86 0.76 0.90", "C -2.56 -2.91 0.60", "C -1.28 -3.47 0.27", "C -3.86 -0.76 0.90", "C -2.69 -1.58 0.95", "C -2.69 1.58 0.95", "C -3.78 3.63 0.43", "C -2.56 2.91 0.61", "C -0.09 -2.63 0.08", "C 1.17 -3.34 -0.13", "C 0.54 0.00 -0.17", "C 1.83 0.00 -0.52", "C -0.25 1.18 0.09", "C -0.25 -1.18 0.09"]}, "run_times": ["relaxation with r²SCAN+rVV10 in our DFT code (2 atoms): 4 s on 8 vCPUs (AMD EPYC).", "starting structures, relaxed by the learned potential PET-MAD-S 1.6 (70 atoms): 69 s on 4 vCPUs (AMD EPYC).", "r²SCAN+rVV10 relaxations in our DFT code, with searches for lower electronic states, 12 runs (70 to 71 atoms): 52 to 398 s each on 16 vCPUs (AMD EPYC, Intel Xeon).", "a search for resting places and paths, by the learned potential PET-MAD-S 1.6 (71 atoms): 1,137 s on 8 vCPUs (AMD EPYC).", "r²SCAN+rVV10 climbing elastic band in our DFT code, with a search for lower electronic states at its top, 3 runs (71 atoms): 1,771 to 1,932 s each on 16 vCPUs (Intel Xeon).", "single points in our DFT code, with searches for lower electronic states, by r²SCAN+rVV10, rev-vdW-DF2, RPBE, 5 runs (1 to 71 atoms): 139 to 800 s each on 16 vCPUs (AMD EPYC, Intel Xeon).", "HSE06+rVV10 single point in our DFT code, started from r²SCAN+rVV10's, with searches for lower electronic states, 4 runs (1 to 71 atoms): 26 to 32 s each on one H200.", "single points in our DFT code, with searches for lower electronic states, by r²SCAN+rVV10 (70 atoms): 410 s on 16 vCPUs (Intel Xeon).", "r²SCAN+rVV10 relaxation of the solid metal in our DFT code (1 atoms): 9 s on 8 vCPUs (AMD EPYC)."]}